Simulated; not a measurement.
{"formula": "Ba8As4Br3Cl", "space_group": "R-3m", "property": "refractive index and optical absorption", "method": {"name": "r²SCAN+rVV10 by independent particles, moved to HSE06's gap, without excitons, local fields, phonons or spin–orbit coupling", "program": "dft", "known_error": "In our tests on 54 crystals with direct gaps over 1.2 eV, it missed the refractive index measured below the gap by 3% on average, while Abbe numbers were about a quarter too high, and absorption near the edge was often only half the measured."}, "notes": ["The onsets share the error of HSE06's gap. In our tests on 150 semiconductors to which it gave 1 to 4 eV, HSE06 missed the measured gap by 0.3 eV on average, and was up to about 1 eV too narrow in ionic ones.", "The remaining notes are on the crystal's structure and ground state.", "The gap in r²SCAN+rVV10 is typically 20 to 30% too narrow, by our tests."], "caution": "Some of these results are doubtful; see the notes after them.", "values": {"refractive_index_at_long_wavelengths": 2.37, "electronic_permittivity": 5.63, "refractive_index_at_589_nm": 2.73, "refractive_index_at_589_nm_by_polarisation": {"across c": 2.73, "along c": 2.72}, "birefringence_at_long_wavelengths": 0.023, "birefringence_at_589_nm": 0.01, "abbe_number": null, "onset_of_direct_absorption_at_1_per_μm_eV": 1.77, "onset_above_band_gap_eV": 0.03, "onset_of_direct_absorption_at_10_per_μm_eV": 2.45, "direct_absorption_at_589_nm_per_μm": 7.3, "efficiency_of_an_ideal_solar_cell_0.5_μm_thick_by_direct_absorption_percent": 27.1}, "structure": {"cell": {"a": 9.505, "c": 23.044}, "sites": [["Ba", "6c", 0, 0, 0.2595], ["Ba", "18h", 0.1655, 0.8345, 0.5922], ["As", "3a", 0, 0, 0], ["As", "9e", 0.5, 0, 0], ["Br", "9d", 0.5, 0, 0.5], ["Cl", "3b", 0, 0, 0.5]], "relaxed_in": "r²SCAN+rVV10", "starting_structure": "a calculated one from the Alexandria database"}, "ground_state": {"method": "r²SCAN+rVV10", "program": "dft", "energy_above_hull_meV_per_atom": 2, "magnetic_order": "none"}, "notes_on_the_results": {"notes": ["Every transition is moved up by 0.43 eV, which makes the least direct gap 1.74 eV, as in HSE06. That is also its band gap. The calculated cell is nearly 4 copies of a smaller one, whose bands it folds together, so the least direct gap here may be an indirect gap of that smaller cell.", "The transition across r²SCAN+rVV10's least direct gap, at Γ in this cell's folded zone, is weak: its Kane energy 2|p|²/m is 0.42 eV, as a mean over polarisations (0.62 across c and 0.00 along c). Several states lie at each end, and the Kane energy is summed over those at one end. The first transition at that point whose mean Kane energy is 1 eV or more lies 0.73 eV higher.", "Some polarisation reaches 1 per μm at 1.76 eV, and at 1.88 eV all of them do, a spread of 0.13 eV. By axis, it is first reached at 1.76 eV across c and 1.88 eV along c.", "Up to 9 eV, the mean ε₂, smoothed by 0.1 eV, has peaks of 4.3 at 2.8 eV, 4.9 at 3.9 eV and 6.0 at 6.6 eV.", "Light of 589 nm lies above the direct gap, so the index there is the real part of a complex one, which we haven't tested and which can change fast with the wavelength. The mean index rises by 0.0149 from 656 to 486 nm, for an Abbe number of 115.9, which doesn't count, since the crystal absorbs at or near those wavelengths.", "Sunlight (AM1.5G) offers 21.3 mA/cm² above the band gap of 1.74 eV, of which a film 500 nm thick on a mirror, with no reflection at its front, absorbs 20.4. With only the radiative loss of a perfect absorber with that gap, a film's efficiency would be 27.1%."]}, "run_times": {"this_property": ["HSE06 single point with band energies (16 atoms, 3×3×3 k-mesh, bands at 3 k-points): 29 s on 16 vCPUs (AMD EPYC).", "r²SCAN+rVV10 single point with independent-particle optics (16 atoms, 3×3×3 k-mesh, 225 bands, k·p interpolation between the k-points): 1.7 min on 4 vCPUs (Intel Xeon).", "r²SCAN+rVV10 single point with independent-particle optics (16 atoms, 3×3×3 k-mesh, 1 k-point for the optics, 68 empty bands): 92 s on 4 vCPUs (Intel Xeon).", "Together these used 21 vCPU-minutes."]}}